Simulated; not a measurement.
{"formula": "Ba6NiCu", "space_group": "P-31c", "property": "relaxed structure and formation energy", "method": {"name": "r²SCAN", "program": "dft", "known_error": "On magnetic metals in our tests, it missed measured formation enthalpies by 0.08 eV per atom and volumes by 2% on average. Its competing phases and elements may have used any of our builds. Put on one zero, their energies agreed within 0.13 meV per atom in nine of ten, but about one magnetic run in fifty ended in another state."}, "notes": ["A learned potential took the relaxation's first steps, and DFT finished it. No distortion of lower symmetry was looked for, except any that an order of spins or orbitals brings, so the crystal may be unstable against one.", "The hull is built from a list of measured and predicted phases of these elements, in the same method. Most of those were relaxed by a learned potential and then loosely by DFT, which in a few left the potential's cell as it was.", "In our tests the cohesive energies of 22 transition metals missed by 0.4 eV per atom on average, and a compound carries its elements' errors in proportion.", "The states at the Fermi level are averaged over about 0.1 eV.", "The formation energy is relative to bcc Ba, ferromagnetic fcc Ni and fcc Cu.", "Our list of phases has no other structure of this formula, so none was compared.", "r²SCAN can give a metal moments that are too large, or that the real one lacks, and can choose the wrong order."], "caution": "Some of these results are doubtful; see the notes after them.", "values": {"formation_energy_eV_per_atom": 0.036, "energy_above_hull_meV_per_atom": 49, "cohesive_energy_eV_per_atom": 2.56, "band_gap_eV": 0.0, "states_at_fermi_level_per_eV_per_atom": 0.69, "unenhanced_sommerfeld_coefficient_mJ_per_K2_per_mol_of_atoms": 1.62, "density_g_per_cm3": 3.9, "volume_Å3_per_atom": 50.41, "magnetic_order": "ferromagnetic", "kind_of_order_is_decided_in_this_method": false, "net_moment_μB_per_formula_unit": 0.45, "dimensions_of_bonding": 3, "is_polar": false, "nearest_neighbours_Å": {"Ba–Ni": 3.12, "Ba–Cu": 3.27}, "neighbours": {"Ba": "1 Ni at 3.12 Å and 1 Cu at 3.27 Å (Ni–Ba–Cu 134°)", "Ni": "6 Ba at 3.12 Å [octahedron]", "Cu": "6 Ba at 3.27 Å [octahedron]"}, "energy_above_that_mixture_meV_per_atom": 49}, "structure": {"cell": {"a": 7.869, "c": 15.041}, "sites": [["Ba", "12i", 0.0054, 0.3252, 0.121], ["Ni", "2b", 0, 0, 0], ["Cu", "2c", "1/3", "2/3", 0.25]], "relaxed_in": "r²SCAN", "before_relaxation": {"source": "a calculated one from the Alexandria database", "space_group": "P-31c", "cell": {"a": 7.853, "c": 15.037}, "sites": [["Ba", "12i", 0.0037, 0.3247, 0.1218], ["Ni", "2b", 0, 0, 0], ["Cu", "2c", "1/3", "2/3", 0.25]]}}, "notes_on_the_results": {"notes": ["A rougher run with slight opposed spins ended close enough in energy to parallel spins that those may not be the lowest, so the kind of order isn't decided.", "The relaxed crystal is itself among the listed phases, one from Alexandria."]}, "run_times": {"relaxation_and_ground_state": ["The learned potential PET-OMat, first guess at the structure, which DFT may not use (16 atoms): 10 s on 4 vCPUs (AMD EPYC).", "r²SCAN single point, 8 runs: from 30 s (16 atoms, 48 k-points, light settings) to 7.1 min (32 atoms, 24 k-points, spin-polarised, light settings) on 4 vCPUs, summing to 23 min.", "r²SCAN single point (32 atoms, 48 k-points, spin-polarised, light settings): 15 s on one H100 GPU.", "r²SCAN relaxation (16 atoms, 75 k-points, spin-polarised, 5 steps): 3.1 min on 4 vCPUs (Intel Xeon 6975P-C).", "r²SCAN relaxation, 3 runs (16 atoms): from 18 s (75 k-points, 4 steps) to 93 s (150 k-points, spin-polarised, 2 steps) on 16 vCPUs (AMD EPYC), summing to 2.3 min.", "r²SCAN single point (32 atoms, 50 k-points, spin-polarised, light settings): 38 min on 4 vCPUs (Intel Xeon 6975P-C).", "r²SCAN single point with band energies (16 atoms, 150 k-points, bands at 54 k-points, spin-polarised): 1.9 min on 16 vCPUs (AMD EPYC).", "Together these used 5.4 vCPU-hours and 15 s of an H100."]}}